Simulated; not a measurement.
{"formula": "Y4Se3", "space_group": "R-3m", "property": "electric field gradients and quadrupole couplings", "method": {"name": "r²SCAN+rVV10", "program": "dft", "known_error": "In our tests on 74 crystals, 83 quadrupole couplings of various elements lay typically 10% from the measured ones, and within 25% four times in five, though small ones can be far off."}, "notes": ["The gradients are for atoms at rest. Vzz is the tensor's principal value of largest size. A site's number counts its element's sites in the structure's order."], "caution": "Some of these results are doubtful; see the notes after them.", "values": {"sites": {"Y1": {"Vzz_1e21_V_per_m2": -2.08, "asymmetry": 0.0}, "Y2": {"Vzz_1e21_V_per_m2": -0.51, "asymmetry": 0.0}, "Se1": {"Vzz_1e21_V_per_m2": 2.02, "asymmetry": 0.0, "Vzz_axis": "along c"}, "Se2": {"Vzz_1e21_V_per_m2": 2.25, "asymmetry": 0.0, "Vzz_axis": "along c"}}}, "structure": {"cell": {"a": 3.954, "c": 39.534}, "sites": [["Y", "6c", 0, 0, 0.1306], ["Y", "6c", 0, 0, 0.3786], ["Se", "3a", 0, 0, 0], ["Se", "6c", 0, 0, 0.2465]], "relaxed_in": "r²SCAN+rVV10", "starting_structure": "a calculated one from the Alexandria database"}, "ground_state": {"method": "r²SCAN+rVV10", "program": "dft", "energy_above_hull_meV_per_atom": 22, "magnetic_order": "none"}, "notes_on_the_results": {"notes": ["By Löwdin's projections, Se1's p orbital along the axis of Vzz holds 1.56 electrons, and the two across it 1.58 each on average; Se2's p orbital along the axis of Vzz holds 1.53 electrons, and the two across it 1.55 each on average. These counts move charge from anions to cations, so they compare only between sites with like neighbours, and to about 0.03 electron. In our tests an imbalance of under 0.2 electron followed the gradient poorly.", "At Y1 and Y2, a coarser mesh of k-points may change the gradient by up to a quarter, or by 0.04 × 10²¹ V/m² where it is small."]}, "run_times": {"this_property": ["r²SCAN+rVV10 single point with electric field gradients, 2 runs (7 atoms): 12 s (1,024 k-points) and 15 s (2,646 k-points) on 16 vCPUs (AMD EPYC).", "r²SCAN+rVV10 single point (7 atoms, 675 k-points): 27 s on 4 vCPUs (AMD EPYC).", "Together these used 9.0 vCPU-minutes."]}}